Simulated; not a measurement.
{"title": "The residual resistivity of TaC (rock salt) with F on sites of C, 12.0 for each 100 of all its sites, which is 24% of its C sites", "composition, at.%": {"Ta": 50.0, "C": 38.0, "F": 12.0}, "the perfect crystal": "TaC (rock salt), Fm-3m (225)", "series": ["The residual resistivity of TaC (rock salt) with F on sites of C", "The residual resistivity of TaC (rock salt) with defects, about 12 for each 100 of all the crystal's sites", "The residual resistivity of carbides with F on sites of C, about 12 for each 100 of all the crystal's sites"], "method": "The Kubo–Greenwood formula, summed by our own script on the levels and velocities of plane-wave PAW DFT in VASP 6.6.1, in r²SCAN, PBEsol and LDA, all on structures that PBEsol relaxed at 520 eV on 2×2×2 k-points. Each method has one self-consistent run on each cell, on 8 other inequivalent k-points, at 400 eV, with a Gaussian smearing of 0.1 eV and the PBE PAW datasets C, F and Ta. The runs have no spin, and no moments were tried. A periodic cell conducts perfectly by itself, so each one's conductivity, as a mean over directions, was summed with an added scattering rate η of 0.1 to 0.5 eV (a Lorentzian's half width), and fitted to 1/(ρ + aη) + cη. The result is the cells' mean ρ, and the extrapolation is our own. The atoms are at rest, so it leaves out phonons, as well as grain boundaries, surfaces, spin–orbit coupling and localisation beyond the cell.", "structures found by": "Three supercells of different shapes each had 104 Ta and 104 C sites. In each, 25 random C atoms were replaced by F. Each cell was shaken and relaxed on the learned potential PET-MAD, and PBEsol then relaxed its atoms and its cell. The disorder is frozen in, and wasn't annealed. We didn't calculate whether the crystal would hold so much, or would hold it in this form, so a real film may instead have other defects, clusters or a second phase.", "our tests": "We compared about 680 of our results with about 3 defects for each 100 sites, in PBEsol, with the dilute limit by another method and program, which they needn't match exactly. In hosts with ample carriers, about 530 defects with no spin gave a median of 0.99 times that limit, with four fifths between 0.78 and 1.22 times, and all between 0.3 and 2.5. Another 70 weak scatterers, whose limit is under 5 µΩ·cm, gave 0.8 to 2.3 times, and 34 that were run with spin 0.2 to 1.9. In semimetals and other hosts with few carriers, 46 gave 0.1 to 3.3 times. That leaves out the cases that we call unresolved and ten whose guests lay in another place, and no larger amount was compared. The functionals share these errors, so their spread is no bound on them.", "lab check": "This method narrowly passed its lab check on crystals. r²SCAN (or PBEsol, for three with moments) was off by a factor of 1.32 on average, where our limit for passing is 1.35, against the measured residual resistivities of 21 crystals with 2 to 26% of vacancies or solutes. It gave 0.6 to 1.3 times the measured value, but 3.5 times for one nitride whose perfect crystal is unstable. It put in the right order all ten pairs that differ only in amount, and whose measured values differ by over 20%. None had interstitials or exchanged atoms, and none was of NiAl, TiN, Ru, Mo, Rh or Ir.", "doubts": ["Some of these results are doubtful; see the notes after them."], "results": {"r²SCAN": {"the residual resistivity, in µΩ·cm": 150, "the same from each cell alone, µΩ·cm": [152, 157, 141], "the same from η of 0.2 to 0.6 eV, µΩ·cm": 152, "the same for the perfect crystal, which should give zero, µΩ·cm": 0.1, "states at the Fermi level, per eV and atom": 0.32, "the perfect crystal's states there": 0.31}, "PBEsol": {"the residual resistivity, in µΩ·cm": 150, "the same from each cell alone, µΩ·cm": [151, 156, 142], "the same from η of 0.2 to 0.6 eV, µΩ·cm": 151, "the same for the perfect crystal, which should give zero, µΩ·cm": 0.1, "states at the Fermi level, per eV and atom": 0.34, "the perfect crystal's states there": 0.32}, "LDA": {"the residual resistivity, in µΩ·cm": 149, "the same from each cell alone, µΩ·cm": [151, 156, 141], "the same from η of 0.2 to 0.6 eV, µΩ·cm": 150, "the same for the perfect crystal, which should give zero, µΩ·cm": 0.1, "states at the Fermi level, per eV and atom": 0.34, "the perfect crystal's states there": 0.32}}, "the methods' range, as % of their mean": 1, "the resistivity over the number of defects for each 100 of all the sites, µΩ·cm": {"r²SCAN": 12, "PBEsol": 12, "LDA": 12}, "each element's rough share of the states at the Fermi level within the atoms' spheres, in r²SCAN, %": {"Ta": 90, "C": 8, "F": 2}, "the relaxed cells, in PBEsol": {"density, g/cm³": 13.9, "the perfect crystal's density, g/cm³": 14.6, "swelling over the perfect crystal with as many sites, % by volume (unsure by 0.5 points or more)": 5.7, "the largest principal strain of any cell against the perfect crystal, at equal volumes, % (unsure by up to 2 points)": 1.2, "rms move of the atoms from their sites, Å": 0.51, "shortest and typical distance from an atom of the first element to the nearest of the second, Å": {"F–F": [1.96, 2.28], "F–C": [2.39, 2.68], "F–Ta": [1.97, 2.11], "C–C": [2.99, 3.11], "C–Ta": [2.0, 2.1], "Ta–Ta": [2.68, 2.93]}}, "the first cell": {"vectors, Å": [[6.781, -9.021, 6.78], [-11.22, -6.745, -0.053], [4.516, -6.879, -11.447]], "atoms, Å": [["C", -2.05, -18.08, -4.82], ["C", 4.52, -18.1, -2.47], ["C", 6.8, -15.81, -2.39], ["C", 2.37, -11.42, -6.88], ["C", 4.56, -9.15, -6.83], ["C", -4.41, -13.63, -6.85], ["C", 2.27, -13.65, -4.61], ["C", 4.6, -11.39, -4.74], ["C", -4.27, -15.91, -4.61], ["C", 2.27, -15.87, -2.42], ["C", 4.44, -13.63, -2.38], ["C", -4.45, -9.12, -6.92], ["C", 4.51, -15.92, -0.18], ["C", 6.81, -13.53, -0.17], ["C", -2.15, -11.39, -6.99], ["C", 0.02, -9.12, -7.02], ["C", 2.31, -7.02, -6.69], ["C", -6.7, -11.4, -6.98], ["C", -2.15, -13.55, -4.6], ["C", 0.06, -11.21, -4.63], ["C", -4.48, -11.35, -4.65], ["C", 2.25, -11.3, -2.38], ["C", 4.54, -9.13, -2.29], ["C", -4.47, -13.51, -2.39], ["C", -0.04, -15.89, -0.12], ["C", 2.24, -13.64, -0.18], ["C", -4.51, -15.81, -0.05], ["C", -4.49, -6.83, -4.69], ["C", -2.24, -15.82, 2.19], ["C", -0.06, -6.95, -4.6], ["C", 2.26, -4.6, -4.5], ["C", -6.65, -9.07, -4.61], ["C", -2.18, -11.17, -2.36], ["C", 2.28, -6.87, -2.28], ["C", -2.21, -13.53, -0.08], ["C", -0.01, -11.33, -0.1], ["C", 2.32, -9.17, 0.09], ["C", 4.51, -6.76, 0.06], ["C", -4.48, -11.32, -0.14], ["C", 0.07, -13.58, 2.11], ["C", 4.54, -8.92, 2.31], ["C", -4.42, -13.48, 2.18], ["C", -6.7, -6.75, -2.46], ["C", 2.35, -13.54, 4.24], ["C", 4.55, -11.26, 4.7], ["C", -4.39, -15.72, 4.54], ["C", -4.47, -9.07, -2.38], ["C", -2.18, -6.78, -2.34], ["C", -8.93, -9.09, -2.29], ["C", -2.31, -9.01, 0.11], ["C", 0.04, -6.84, 0.02], ["C", 2.28, -4.63, -0.04], ["C", -6.76, -9.07, -0.11], ["C", -2.19, -11.29, 2.19], ["C", 0.07, -9.07, 2.25], ["C", 2.31, -6.8, 2.28], ["C", -6.71, -11.3, 2.18], ["C", -2.15, -13.55, 4.43], ["C", 0.06, -11.3, 4.43], ["C", 2.3, -9.02, 4.6], ["C", 4.57, -6.68, 4.48], ["C", -4.4, -11.28, 4.34], ["C", -6.71, -4.52, -0.1], ["C", 0.14, -20.42, -4.75], ["C", -2.26, -4.59, 0.06], ["C", 0.1, -2.27, 0.08], ["C", -2.05, -6.81, 2.31], ["C", 0.06, -4.58, 2.28], ["C", -4.46, -15.91, -9.26], ["C", 2.35, -15.92, -6.93], ["C", 4.61, -13.66, -6.91], ["C", 6.83, -11.39, -6.94], ["C", 2.35, -18.15, -4.76], ["C", 4.51, -15.88, -4.71], ["C", 6.86, -13.56, -4.61], ["C", 2.26, -9.24, -9.17], ["C", 4.47, -6.9, -9.11], ["C", -4.45, -11.41, -9.25], ["C", 0.14, -13.6, -6.74], ["F", 9.11, -13.99, -2.11], ["F", -1.73, -18.74, -0.82], ["F", 0.03, -15.4, -4.26], ["F", 7.79, -11.98, -2.43], ["F", -2.81, -16.86, -1.57], ["F", -3.03, -17.88, 0.68], ["F", 2.81, -8.7, -4.25], ["F", 4.32, -6.63, -4.27], ["F", -1.8, -15.34, -2.82], ["F", 4.53, -11.13, -0.51], ["F", 5.11, -13.01, 2.78], ["F", 5.85, -11.37, 1.2], ["F", -1.71, -9.21, -3.88], ["F", 0.51, -9.09, -2.9], ["F", -6.88, -11.55, -2.55], ["F", 3.58, -12.2, 1.26], ["F", 7.14, -11.87, 2.84], ["F", 7.36, -17.58, -4.4], ["F", 8.87, -15.41, -4.05], ["F", -1.11, -12.61, -9.43], ["F", -9.34, -6.86, 0.17], ["F", -4.87, -7.52, 0.92], ["F", -1.35, -14.79, -8.29], ["F", -2.8, -13.9, -9.96], ["F", -0.02, -10.7, -9.95], ["Ta", 6.82, -13.68, -6.89], ["Ta", 2.36, -20.27, -4.79], ["Ta", 4.45, -18.21, -4.81], ["Ta", 6.56, -15.64, -4.68], ["Ta", 9.14, -13.44, -4.91], ["Ta", 0.48, -13.62, -8.79], ["Ta", 2.46, -11.44, -9.13], ["Ta", 4.58, -9.18, -9.17], ["Ta", -2.09, -18.08, -7.08], ["Ta", 0.23, -15.94, -7.08], ["Ta", 2.42, -13.67, -6.81], ["Ta", 4.57, -11.39, -6.9], ["Ta", 0.19, -18.26, -4.96], ["Ta", 2.44, -15.93, -4.7], ["Ta", 4.52, -13.56, -4.67], ["Ta", 6.92, -11.38, -4.87], ["Ta", 0.26, -20.45, -2.48], ["Ta", 2.23, -18.1, -2.51], ["Ta", 4.47, -15.93, -2.4], ["Ta", 6.5, -13.7, -2.39], ["Ta", -4.62, -13.68, -8.97], ["Ta", -2.44, -11.13, -9.18], ["Ta", 0.01, -8.88, -9.02], ["Ta", 2.28, -7.13, -8.85], ["Ta", -4.46, -15.85, -6.91], ["Ta", -2.16, -13.54, -6.7], ["Ta", 0.14, -11.37, -6.77], ["Ta", 2.36, -9.23, -7.02], ["Ta", 4.53, -6.93, -7.0], ["Ta", -2.18, -15.93, -4.88], ["Ta", 0.06, -13.33, -4.65], ["Ta", 2.28, -11.48, -4.66], ["Ta", 4.84, -9.33, -4.64], ["Ta", -1.32, -18.14, -2.75], ["Ta", 0.18, -15.96, -2.2], ["Ta", 2.34, -13.6, -2.4], ["Ta", 4.42, -11.35, -2.64], ["Ta", 0.27, -18.13, -0.13], ["Ta", 2.27, -15.87, -0.12], ["Ta", 4.5, -13.84, -0.2], ["Ta", 6.63, -11.35, -0.64], ["Ta", -4.44, -11.42, -6.89], ["Ta", -2.29, -9.12, -7.02], ["Ta", -0.01, -6.84, -6.92], ["Ta", 2.26, -4.9, -6.65], ["Ta", -4.24, -13.61, -4.64], ["Ta", -2.18, -11.35, -4.71], ["Ta", 0.03, -9.08, -5.02], ["Ta", 2.04, -6.73, -4.48], ["Ta", -4.64, -15.66, -2.34], ["Ta", -2.24, -13.34, -2.32], ["Ta", -0.02, -11.44, -2.39], ["Ta", 2.47, -9.09, -2.02], ["Ta", 4.5, -6.98, -2.08], ["Ta", -2.3, -15.61, 0.14], ["Ta", 0.01, -13.61, -0.08], ["Ta", 2.02, -11.41, -0.25], ["Ta", 4.55, -8.83, 0.09], ["Ta", -8.73, -9.18, -4.35], ["Ta", 0.02, -15.87, 2.09], ["Ta", 2.18, -13.7, 2.09], ["Ta", 4.5, -10.97, 2.68], ["Ta", -6.71, -11.19, -4.88], ["Ta", -4.58, -9.08, -4.6], ["Ta", -2.22, -6.86, -4.78], ["Ta", 0.07, -4.84, -4.79], ["Ta", -4.24, -11.29, -2.44], ["Ta", -2.36, -8.91, -1.97], ["Ta", 0.02, -6.75, -2.22], ["Ta", 1.94, -4.67, -2.28], ["Ta", -4.44, -13.47, -0.16], ["Ta", -2.16, -11.31, -0.05], ["Ta", 0.06, -9.07, 0.15], ["Ta", 2.22, -6.8, -0.03], ["Ta", -4.48, -15.53, 2.23], ["Ta", -2.15, -13.49, 2.2], ["Ta", -0.03, -11.3, 2.21], ["Ta", 2.31, -8.99, 2.28], ["Ta", 4.5, -6.75, 2.3], ["Ta", -2.21, -15.79, 4.25], ["Ta", 0.08, -13.56, 4.38], ["Ta", 2.29, -11.26, 4.44], ["Ta", 4.56, -8.95, 4.49], ["Ta", -6.69, -8.83, -2.29], ["Ta", -4.35, -6.79, -2.54], ["Ta", -2.3, -4.63, -2.08], ["Ta", 0.0, -2.05, -2.01], ["Ta", -6.7, -11.35, 0.11], ["Ta", -4.57, -9.26, -0.24], ["Ta", -2.03, -6.77, -0.01], ["Ta", 0.05, -4.59, 0.07], ["Ta", -4.42, -11.35, 2.18], ["Ta", -2.12, -9.06, 2.24], ["Ta", 0.08, -6.84, 2.27], ["Ta", 2.26, -4.57, 2.32], ["Ta", -4.39, -13.55, 4.48], ["Ta", -2.18, -11.28, 4.43], ["Ta", 0.06, -9.06, 4.47], ["Ta", -8.96, -9.3, -0.15], ["Ta", -6.46, -6.66, -0.41], ["Ta", -4.52, -4.57, -0.42], ["Ta", -2.0, -2.49, 0.04], ["Ta", 11.02, -15.86, -4.58], ["Ta", -6.93, -9.2, 2.0]]}, "notes_on_the_results": {"doubts": ["In the relaxation up to 11% of a cell's atoms on sites moved by over 0.6 Å, so the lattice has partly rebuilt itself, and the name says only how it began."]}, "run_times": ["relaxations with the learned potential PET-MAD, and not DFT, 4 runs (208 atoms): 41 to 476 s each on 4 vCPUs (AMD EPYC).", "PBEsol relaxation, in VASP, 8 runs (208 atoms): 468 to 5,821 s each on 32 vCPUs (AMD EPYC, Intel Xeon).", "r²SCAN single point with optical matrix elements, in VASP, 6 runs (208 atoms): 1,004 to 2,624 s each on 32 vCPUs (AMD EPYC, Intel Xeon).", "PBEsol single point with optical matrix elements, in VASP, 6 runs (208 atoms): 798 to 1,325 s each on 32 vCPUs (AMD EPYC).", "LDA single point with optical matrix elements, in VASP, 6 runs (208 atoms): 655 to 1,675 s each on 32 vCPUs (AMD EPYC)."]}